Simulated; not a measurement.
{"formula": "NaLiSi2O5·2H2O", "space_group": "C2/c", "property": "spin–orbit splittings at the band edges", "method": {"name": "r²SCAN with spin–orbit coupling", "program": "dft", "known_error": "In our tests on 11 semiconductors with no atom heavier than tellurium, r²SCAN's split-off energies were typically 5% under the measured ones (in Carrier and Wei, arXiv:cond-mat/0403409), while its gaps are usually too narrow, and its spin splittings have had only one test against measurement (Sakano et al., arXiv:1205.3005)."}, "notes": ["The bands, and so the gap, were made self-consistent with spin–orbit coupling, with no atom moved.", "The crystal has an inversion, which with time reversal keeps every level twofold, so no band's spins are split.", "The remaining notes are on the crystal's structure and ground state.", "The gap in r²SCAN is typically 20 to 30% too narrow, by our tests."], "values": {"r²SCAN_gap_without_the_coupling_eV": 5.73, "r²SCAN_gap_with_the_coupling_eV": 5.73, "valence_top_at": "Γ", "conduction_bottom_at": "Γ", "valence_spin_splitting_meV": 0, "valence_spin_splitting_coefficient_α_eV_Å": 0, "conduction_spin_splitting_meV": 0, "conduction_spin_splitting_coefficient_α_eV_Å": 0}, "structure": {"cell": {"a": 14.35, "b": 8.283, "c": 5.031, "beta": 97.24}, "sites": [["Na", "4e", 0, 0.6416, 0.25], ["Li", "4e", 0, 0.0079, 0.25], ["H", "8f", 0.0847, 0.3051, 0.2692], ["H", "8f", 0.1566, 0.3967, 0.4733], ["Si", "8f", 0.1862, 0.0977, 0.0606], ["O", "4c", 0.25, 0.25, 0], ["O", "8f", 0.0761, 0.1299, 0.0131], ["O", "8f", 0.0905, 0.3916, 0.4021], ["O", "8f", 0.2199, 0.0498, 0.3754]], "relaxed_in": "r²SCAN", "starting_structure": "a measured one from the Crystallography Open Database"}, "ground_state": {"method": "r²SCAN", "program": "dft", "energy_above_hull_meV_per_atom": 0, "magnetic_order": "none"}, "notes_on_the_results": {"notes": ["Without the coupling, neither edge is a threefold level that lies clear of the other bands, so no split-off energy is given."]}, "run_times": {"this_property": ["r²SCAN+SOC single point with band energies (30 atoms, 36 k-points, with a search for the band edges over many further k-points): 20 s on 16 vCPUs (AMD EPYC)."]}}